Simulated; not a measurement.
{"formula": "Li2PbNpO6", "space_group": "R3", "property": "magnetic ground state among collinear orders", "method": {"name": "r²SCAN", "program": "dft", "known_error": "On compounds of Ce, Yb and the actinides in our tests, it told rightly whether a magnet has a net moment or is an antiferromagnet in 29 of 41, and gave moments to 30 of 43 that have no magnetic order."}, "notes": ["The moments are spins alone, and a site's is that within a sphere whose radius is about 0.4 of its atom's shortest bond.", "A label such as O1 counts that element's sites, in the structure's order.", "The values with spin–orbit coupling rest on a further run, with no atom moved and the spins started along c. All the others leave it out. A small change in an actinide's spin doesn't show that the coupling matters little.", "A partly filled 5f shell has several states in r²SCAN, and a calculation can end in one that is up to 0.1 eV per atom above the lowest, with another gap and another ranking of the magnetic orders.", "The moments on neptunium are the spins alone, without the orbital moment, which opposes the spin and is usually as large or larger. The real moments on neptunium, and their order, may be quite different, or they may vanish.", "r²SCAN puts the filled 5f levels of neptunium too high and the empty ones too low, so the real gap may be much wider than r²SCAN's, as it was by 1.5 to 2 eV in our tests of three dioxides."], "caution": "Some of these results are doubtful; see the notes after them.", "structure": {"cell": {"a": 5.342, "c": 14.583}, "sites": [["Li", "3a", 0, 0, 0], ["Li", "3a", 0, 0, 0.4897], ["Pb", "3a", 0, 0, 0.2141], ["Np", "3a", 0, 0, 0.7111], ["O", "9b", 0.0249, 0.6859, 0.7858], ["O", "9b", 0.0303, 0.3578, 0.2911]], "relaxed_in": "r²SCAN", "starting_structure": "a calculated one from the Alexandria database"}, "values": {"magnetic_order": "antiferromagnetic", "kind_of_order_is_decided_in_this_method": false, "net_moment_μB_per_formula_unit": 0.0, "site_moments_μB": {"Np": [1.03, -1.03], "O1": [0.04, -0.04], "O2": [0.04, -0.04]}, "with_spin_orbit": {"sizes_of_spin_moments_μB": {"Np": 0.95}}, "without_it_on_the_same_k_points": {"sizes_of_spin_moments_μB": {"Np": 1.03}}, "list_of_orders": [{"order": "the ground state's order (spins opposed in none of the Np–Np pairs at 5.34 Å and all at 5.76 Å)", "energy_meV_per_magnetic_atom": -0.4}, {"order": "spins opposed in 2/3 of the Np–Np pairs at 5.34 Å and 2/3 at 5.76 Å", "energy_meV_per_magnetic_atom": -0.2}, {"order": "parallel spins", "energy_meV_per_magnetic_atom": 0}, {"order": "spins opposed in 2/3 of the Np–Np pairs at 5.34 Å and 1/3 at 5.76 Å", "energy_meV_per_magnetic_atom": 0.1}]}, "ground_state": {"method": "r²SCAN", "program": "dft", "energy_above_hull_meV_per_atom": 45}, "notes_on_the_results": {"notes": ["By their coarse meshes of k-points, the list's energies can be several meV off.", "The lowest orders that were compared lie within 1 meV per magnetic atom of each other, so in this method the crystal would order only below about 10 K, if at all, unless other pairs of spins couple more strongly.", "The magnetic order is undecided, since the lowest states are too close to rank with confidence. One of them has a net moment of 1.0 μB per formula unit, and the values are for another. Spins are parallel out to 5.34 Å, and opposed in all of the Np–Np pairs at 5.76 Å and in all at 7.85 Å. The spins form alternating (001) layers, 4.9 Å apart.", "This is the lowest state found from five collinear starts. The list's distances and energies, per Np, are from rougher runs with fewer k-points, on the structure relaxed from parallel spins. With the full k-points, and relaxed only where that promised a gain, this state lies 0.4 meV per Np below parallel spins. Relaxing this order promised next to no gain, so its structure is the one to which the parallel start relaxed. The gap depends on the order: in r²SCAN and on the same k-points, another state, with a net moment of 1.0 μB per formula unit, has a gap that is 0.18 eV narrower. The list leaves out the state without moments, which lies at +663."]}}